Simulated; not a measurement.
{"formula": "CoCrO4·H2O", "space_group": "C2/c", "property": "effective masses", "method": {"name": "r²SCAN+U without spin–orbit coupling or phonons, as the bare bands' conductivity masses, averaged over each edge's carriers at 300 K", "program": "The DFT code and BoltzTraP2 26.3.1"}, "notes": ["A carrier's mass is the harmonic mean over directions.", "The distance to the next band is the least at one k-point, among the states within 0.1 eV of the edge.", "The moments are held in their order, which a real crystal may have lost at 300 K. Another order, even of nearly the same energy, can halve or double a heavy mass.", "These masses can depend strongly on the U, and with the same U two codes differed by a quarter in one of our tests. Real carriers in such a crystal may hop as small polarons, which are left out.", "Coordinates of k are in the reciprocal axes of the conventional cell.", "The remaining notes are on the crystal's structure and ground state.", "In our tests on oxides, the gap in r²SCAN with a U missed measured ones by 0.5 eV on average, and was about as often too wide as too narrow.", "r²SCAN+U can choose the wrong magnetic order, or give one to a crystal that really has none."], "caution": "Some of these results are doubtful; see the notes after them.", "values": {"electron_mass_mₑ": 3.7, "electron_masses_by_direction_mₑ": {"at 4° from [101]": 3.5, "at 2° from [10−1]": 3.7, "along b": 3.9}, "electron_density_of_states_mass_mₑ": 3.6, "effective_density_of_conduction_states_at_300_K_per_cm3": 1.7e+20, "conduction_bottom_at": "zone-boundary point k = (0, 1, 0)", "distance_to_the_next_conduction_band_of_its_spin_eV": 0.15, "hole_mass_mₑ": 3.6, "hole_masses_by_direction_mₑ": {"along b": 2.8, "at 8° from the normal to the bc plane": 3.8, "at 8° from c": 4.7}, "hole_density_of_states_mass_mₑ": 4.8, "effective_density_of_valence_states_at_300_K_per_cm3": 2.6e+20, "valence_top_at": "Γ", "distance_to_the_next_valence_band_of_its_spin_eV": 0.11}, "structure": {"cell": {"a": 7.005, "b": 8.125, "c": 7.745, "beta": 117.97}, "sites": [["Co", "4a", 0, 0, 0], ["Cr", "4e", 0, 0.332, 0.25], ["O", "4e", 0, 0.869, 0.25], ["O", "8f", 0.1107, 0.2149, 0.1462], ["O", "8f", 0.1895, 0.4461, 0.4152], ["H", "8f", 0.1279, 0.2033, 0.7996]], "relaxed_in": "r²SCAN+U (U = 2.3 eV on Co and 1 eV on Cr)", "starting_structure": "a calculated one from the Open Quantum Materials Database"}, "ground_state": {"method": "r²SCAN+U", "program": "dft", "energy_above_hull_meV_per_atom": 0, "magnetic_order": "antiferromagnetic"}, "notes_on_the_results": {"on_the_method": {"known_error": "We have no test on magnets or on bands as narrow as its electrons' and holes', whose masses depend strongly on the functional and the U, and whose real carriers often hop as small polarons."}}, "run_times": {"this_property": ["r²SCAN+U single point with band energies, 5 runs (18 atoms, 243 k-points, spin-polarised): from 31 s (bands at 148 k-points) to 52 s (bands at 320 k-points) on 16 vCPUs (Intel Xeon), summing to 3.3 min.", "BoltzTraP2, band interpolation and Boltzmann transport (18 atoms, 14 bands, 612 irreducible k-points): 12 s on 4 vCPUs (AMD EPYC).", "Together these used 53 vCPU-minutes."]}}